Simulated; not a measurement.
{"formula": "Ag2SeF6", "space_group": "P4_2/mnm", "property": "band gap", "method": {"name": "HSE06, without phonons or spin–orbit coupling, but for the values that name the coupling", "program": "dft"}, "notes": ["HSE06's band edges were sought on its k-mesh, at points where the ground state's bands lie at or near their edges, and where its own levels pointed to a narrower gap. So a place that symmetry doesn't fix is usually taken from those bands, and is only rough.", "Coordinates of k are in the reciprocal axes of the conventional cell."], "values": {"band_gap_eV": 4.18, "gap_type": "indirect", "valence_top_at": "A", "conduction_bottom_at": "R", "least_direct_gap_eV": 4.53, "least_direct_gap_at": "near k = (0.29, 0.28, 0)", "band_gap_with_spin_orbit_eV": 4.12}, "structure": {"cell": {"a": 5.258, "c": 10.411}, "sites": [["Ag", "4e", 0, 0, 0.3397], ["Se", "2a", 0, 0, 0], ["F", "4f", 0.2612, 0.2612, 0], ["F", "8j", 0.3211, 0.3211, 0.3626]], "relaxed_in": "r²SCAN", "starting_structure": "a calculated one from the Open Quantum Materials Database"}, "ground_state": {"method": "r²SCAN", "program": "dft", "energy_above_hull_meV_per_atom": 63, "band_gap_eV": 3.01, "magnetic_order": "none"}, "notes_on_the_results": {"notes": ["The gap with spin–orbit coupling is HSE06's, less the 0.06 eV that the coupling takes from the gap in r²SCAN on this structure."], "on_the_method": {"known_error": "In our tests on ten ionic halides to which it gave 4 to 6 eV, HSE06 was 1.1 to 2.6 eV narrower than the measured band gap."}}, "run_times": {"this_property": ["HSE06 single point with band energies (18 atoms, 18 k-points, bands at 6 k-points): 18 s on 16 vCPUs (AMD EPYC).", "r²SCAN+SOC single point with band energies (18 atoms, 36 k-points, with a search for the band edges over many further k-points): 12 s on 16 vCPUs (Intel Xeon).", "Together these used 8.0 vCPU-minutes.", "Of these, the runs added for a study of the band edges with spin–orbit coupling (methods run: r²SCAN+SOC) used 3.2 vCPU-minutes.", "A calculation may also rest on runs that weren't added for it."]}}